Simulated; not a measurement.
{"step": "cyclo[CCHCHCHCH]* → cyclo[CCCHCHCH]* + H*", "face": "D0₂₃-ZrAl₃(110)", "about": "Part of a network of reactions for the thermal atomic layer deposition of ZrAl3 on itself. The slab was cut from the crystal at rev-vdW-DF2's lattice (a = 4.007, c = 17.296 Å), and is 8.6 Å thick, with its lowest 57% of atoms held and Al outermost. In rev-vdW-DF2 it had the lowest surface energy of 26 endings of 5 low-index faces that aren't polar, each in its smallest cell, at chemical potentials midway between those of the film's equilibria with its two neighbouring solids. In rev-vdW-DF2's tests of this slab with Cl, CO and an adatom, a finer k-mesh than the energies' moved an energy of adsorption by up to 0.03 eV (1.9%), a wider cell (where the site was the same) by 0.01 eV (0.7%), and more held layers by 0.05 eV (3.6%), where the percentages are of those energies' mean size. The film is taken to be this form of the crystal, though it may grow in another, or be amorphous.", "method": "Plane-wave PAW DFT in our DFT code. rev-vdW-DF2 made the structures and vibrations, from starts that learned potentials proposed, and r²SCAN+rVV10, optB88-vdW and RPBE are single points on those structures. optB88-vdW is close kin to rev-vdW-DF2, so their agreement shows little, and RPBE has no dispersion, so it binds large fragments too weakly. A star marks what is adsorbed. Each fragment is alone in its cell on a clean face, where a film that grows is crowded and rough. Energies are electronic, with no zero-point energy unless they say so. The slab is Al66Zr18, with its lowest 48 atoms held, in a cell of 1.47 nm² by 25 Å, with a dipole correction. Its k-mesh is 2×2 shifted for structures and 3×3 shifted for energies, which are extrapolated from a Gaussian smearing of 0.2 eV. Each energy had a search for lower electronic states. rev-vdW-DF2's also tested for a magnet, and the other methods have spin only where it found one. Wavenumbers are with the slab held still, so by the reduced mass the stretch of a bond to one of its atoms is too low, by up to about half where that atom is much the lighter. Reactants and products are each at their lowest found, and apart, from runs that aren't among those timed here. Atoms count as bonded within 1.22 times the sum of their covalent radii plus 0.1 Å, and hollows of different stacking aren't told apart.", "search": "The learned potential PET-MAD began 18 scans and 40 guesses with the bonds half made, and refined the lowest, which it also tried at 24 other places. Another learned potential climbed from 32 copies of the lowest tops. DFT tried 4 of the lowest paths, and a lower one may exist. Moves between sites and conformers are taken to be faster than the step. One calculator jumped between all these structures, which is the likely cause of any warning on its trajectory's energy.", "known_errors": ["Against 15 barriers of small molecules on Ru, Rh, Ir and NiAl, derived from measurements (three are those of functionals that match molecular beams, one of them RPBE), the mean absolute error was 0.41 eV (46% of the mean size) in rev-vdW-DF2, 0.50 (55%) in r²SCAN+rVV10, 0.35 (39%) in optB88-vdW and 0.16 (18%) in RPBE. On average rev-vdW-DF2 put the 7 from the gas 0.56 eV (77%) too low, the 5 splittings on the surface 0.29 eV (31%) too low and the 3 recombinations 0.28 eV (22%) too high. In rev-vdW-DF2, 29 differences between them of over 0.2 eV (0.87 on average) were 58% off, and 86% had the right sign. So rev-vdW-DF2 missed our pass mark (0.2 eV and 25%, with differences under 50% off and 85% right in sign). RPBE met it. Trends between faces are barely tested. No measured case had a halogen, a precursor or a large ligand, or was on Mo or a silicide.", "A random 162 steps were searched again on PET-MAD alone, about three times as hard and from another seed. In rev-vdW-DF2 its top was over 0.1 eV lower (about 14% of a typical barrier) in 24, and that much higher in 11. Only 10 of the lower ones were converged saddles that lead to the products, and those were at most 0.5 eV lower.", "As a test of the program alone, VASP made r²SCAN+rVV10 single points on the same structures for 1099 steps of smaller fragments without spin. Its barriers differed from our DFT code's by a mean 0.004 eV (0.6% of their mean size), and by at most 0.03."], "outcome": "The top is a saddle that was converged on DFT's forces, with a negative curvature along its mode. DFT relaxations from its two sides gave the structures before and after it. Those could stop at 0.05 eV/Å, so either may be a shelf and no true minimum.", "top_above_the_reactants_eV": {"rev-vdW-DF2": 0.97, "r²SCAN+rVV10": 0.94, "optB88-vdW": 1.06, "RPBE": 1.26, "range": "0.32 eV, 30% of their mean size (0.12 eV without RPBE)"}, "reaction_energy_eV": {"rev-vdW-DF2": -0.02, "r²SCAN+rVV10": -0.03, "optB88-vdW": 0.04, "RPBE": 0.32, "range": "0.35 eV, 341% of their mean size (0.07 eV without RPBE)", "signs": "too near zero to tell"}, "rates": {"about": "By transition-state theory, at kT/h over the highest in free energy of the top and the two sides, with no tunnelling, diffusion or count of equivalent paths. Where two fragments meet, a constant is per site, and is to be multiplied by both coverages. The adsorbate's atoms vibrate harmonically on a rigid slab, with imaginary modes and those under 50 cm⁻¹ raised to that, which understates the entropy of what is loosely bound.", "°C": [200, 300, 400], "forward": {"rev-vdW-DF2_zero_point_change_to_the_top_eV": -0.18, "rev-vdW-DF2_prefactor_over_the_top_at_300_°C_per_s": "2.5e+12", "log10_rate_constant_per_s": {"rev-vdW-DF2": [3.9, 5.4, 6.5], "r²SCAN+rVV10": [4.2, 5.6, 6.7], "optB88-vdW": [2.9, 4.6, 5.8], "RPBE": [0.8, 2.8, 4.3], "range": [3.4, 2.8, 2.4], "range_without_RPBE": [1.3, 1.0, 0.9]}}, "backward": {"rev-vdW-DF2_zero_point_change_to_the_top_eV": 0.0, "rev-vdW-DF2_prefactor_over_the_top_at_300_°C_per_s": "1.6e+13", "log10_rate_constant_per_s": {"rev-vdW-DF2": [2.6, 4.5, 5.8], "r²SCAN+rVV10": [2.9, 4.7, 6.0], "optB88-vdW": [2.3, 4.2, 5.6], "RPBE": [3.1, 4.9, 6.2], "range": [0.8, 0.7, 0.6], "range_without_RPBE": [0.6, 0.5, 0.4]}}}, "in_rev-vdW-DF2": {"apart": {"cyclo[CCHCHCHCH]*": "C to 2 Al; C to 1 Al", "cyclo[CCCHCHCH]*": "C to 2 Al and 1 Zr (×2); C to 1 Al (×2)", "H*": "H to 2 Al"}, "along_the_path": {"before": {"eV_against_the_top_on_the_structures_mesh": -0.57, "parting_C2–H3_Å": 1.11, "bonded": "C to 2 Al and 1 Zr; C to 1 Al"}, "top": {"eV_against_the_top_on_the_structures_mesh": 0.0, "parting_C2–H3_Å": 1.59, "bonded": "C to 2 Al and 1 Zr (×2); H to 1 Al and 1 Zr"}, "after": {"eV_against_the_top_on_the_structures_mesh": -0.72, "parting_C2–H3_Å": 2.69, "bonded": "C to 2 Al and 1 Zr (×2); H to 2 Al and 1 Zr"}}, "at_the_top": {"bonds_to_the_slab_Å": {"C1–Al(s)": [1.99, 2.07], "C1–Zr(s)": [2.57], "C2–Al(s)": [2.07, 2.31], "C2–Zr(s)": [2.52], "H3–Al(s)": [1.95], "H3–Zr(s)": [2.0]}, "own_bonds_Å": {"C1–C2": 1.56, "C2–C4": 1.42, "C4–H5": 1.09, "C4–C6": 1.41, "C6–H7": 1.09, "C1–C8": 1.44, "C6–C8": 1.4, "C8–H9": 1.09}, "bader_charge_e": -2.46, "bader_charges_e": {"C1": -1.14, "C2": -0.78, "H3": -0.45, "C4": -0.05, "H5": 0.02, "C6": -0.04, "H7": 0.03, "C8": -0.06, "H9": 0.03}, "work_function_eV": {"clean": 4.21, "with_it": 4.16}, "d_band_centre_of_the_bonded_atoms_when_clean_eV": 1.24, "largest_move_of_a_slab_atom_Å": 0.45, "wavenumbers_cm-1": "1054i 88 97 159 232 287 405 596 663 725 760 780 787 808 865 889 1047 1062 1097 1179 1273 1336 1395 1415 3095 3105 3119", "structure_Å": "C1 0.00 0.00 0.84; C2 1.17 -1.03 0.86; H3 0.83 -2.41 0.16; C4 1.48 -1.24 2.23; H5 2.25 -1.92 2.59; C6 0.64 -0.45 3.03; H7 0.67 -0.41 4.12; C8 -0.24 0.29 2.23; H9 -0.98 1.00 2.58; Zr(s) -0.91 0.96 -1.36; Al(s) 1.72 0.75 -0.04; Al(s) -0.92 -1.57 0.02; Zr(s) 1.96 -1.86 -1.39"}}, "run_times": ["a search for a fragment's poses with the learned potential PET-MAD (93 atoms): 655 s on 16 vCPUs (AMD EPYC).", "a search for a step's saddles with the learned potential PET-MAD (93 atoms): 1,070 s on 16 vCPUs (AMD EPYC).", "rev-vdW-DF2 search for a saddle and its ends in our DFT code, with the learned potential PET-MAD choosing the steps, 2 runs (93 atoms): 496 to 1,743 s each on 16 vCPUs (Intel Xeon).", "rev-vdW-DF2 relaxation of a slab in our DFT code (84 atoms): 34 s on 16 vCPUs (Intel Xeon).", "rev-vdW-DF2 single point on a slab in our DFT code, with a search for lower electronic states, 3 runs (84 to 93 atoms): 63 to 458 s each on 16 vCPUs (AMD EPYC, Intel Xeon).", "r²SCAN+rVV10 single point on a slab in our DFT code, with a search for lower electronic states, 2 runs (84 to 93 atoms): 99 to 131 s each on 16 vCPUs (AMD EPYC).", "optB88-vdW single point on a slab in our DFT code, with a search for lower electronic states, 2 runs (84 to 93 atoms): 39 to 56 s each on 16 vCPUs (AMD EPYC).", "RPBE single point on a slab in our DFT code, with a search for lower electronic states, 2 runs (84 to 93 atoms): 31 to 60 s each on 16 vCPUs (AMD EPYC, Intel Xeon).", "searches for saddles and their ends with a learned potential, and not DFT (93 atoms): 42 s on one shared H100.", "rev-vdW-DF2 force constants of an adsorbate by finite differences in our DFT code, 2 runs (93 atoms): 278 to 1,078 s each on 16 vCPUs (AMD EPYC, Intel Xeon)."]}